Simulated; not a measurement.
{"formula": "KBC3F5", "space_group": "P2_1/c", "property": "relaxed structure and formation energy", "method": {"name": "r²SCAN", "program": "dft", "known_error": "On oxides and halides in our tests, it missed measured formation enthalpies by 0.07 eV per atom and volumes by 1% on average. Its competing phases and elements may have used any of our builds. Put on one zero, their energies agreed within 0.13 meV per atom in nine of ten, but about one magnetic run in fifty ended in another state."}, "notes": ["A learned potential took the relaxation's first steps, and DFT finished it. No distortion of lower symmetry was looked for, except any that an order of spins or orbitals brings, so the crystal may be unstable against one.", "The hull is built from a list of measured and predicted phases of these elements, in the same method. Most of those were relaxed by a learned potential and then loosely by DFT, which in a few left the potential's cell as it was.", "A label such as K1 counts that element's sites, in the structure's order.", "Our list of phases has no other structure of this formula, so none was compared.", "The gap of a halide in r²SCAN is typically 25 to 35% too narrow, by our tests."], "structure": {"cell": {"a": 7.05, "b": 15.9, "c": 10.106, "beta": 117.13}, "sites": [["K", "4e", 0.1767, 0.0983, 0.4473], ["K", "4e", 0.2972, 0.7496, 0.9439], ["B", "4e", 0.288, 0.2356, 0.171], ["B", "4e", 0.393, 0.5822, 0.1801], ["C", "4e", 0.0677, 0.0611, 0.8644], ["C", "4e", 0.1109, 0.1367, 0.9407], ["C", "4e", 0.1847, 0.5085, 0.4369], ["C", "4e", 0.2687, 0.1464, 0.0858], ["C", "4e", 0.3475, 0.5004, 0.5804], ["C", "4e", 0.3985, 0.0753, 0.1573], ["F", "4e", 0.0182, 0.7012, 0.636], ["F", "4e", 0.0899, 0.5548, 0.7745], ["F", "4e", 0.0932, 0.2188, 0.6079], ["F", "4e", 0.1381, 0.584, 0.3691], ["F", "4e", 0.2413, 0.5171, 0.1543], ["F", "4e", 0.2822, 0.6587, 0.1692], ["F", "4e", 0.3378, 0.2224, 0.3217], ["F", "4e", 0.444, 0.579, 0.0598], ["F", "4e", 0.4419, 0.2098, 0.6636], ["F", "4e", 0.4513, 0.5726, 0.6417]], "relaxed_in": "r²SCAN", "before_relaxation": {"source": "a measured one from the Crystallography Open Database", "space_group": "P2_1/c", "cell": {"a": 7.046, "b": 15.853, "c": 10.2, "beta": 117.52}, "sites": [["K", "4e", 0.1809, 0.0975, 0.4475], ["K", "4e", 0.2912, 0.7485, 0.9444], ["B", "4e", 0.2935, 0.235, 0.1715], ["B", "4e", 0.39, 0.579, 0.1814], ["C", "4e", 0.0653, 0.0608, 0.865], ["C", "4e", 0.1116, 0.1363, 0.9413], ["C", "4e", 0.1808, 0.5091, 0.4355], ["C", "4e", 0.27, 0.1458, 0.0857], ["C", "4e", 0.3455, 0.502, 0.5777], ["C", "4e", 0.4003, 0.0733, 0.1564], ["F", "4e", 0.0172, 0.7022, 0.6348], ["F", "4e", 0.0952, 0.5553, 0.7742], ["F", "4e", 0.0999, 0.2182, 0.6087], ["F", "4e", 0.1313, 0.5852, 0.3672], ["F", "4e", 0.2402, 0.5137, 0.1571], ["F", "4e", 0.2764, 0.6552, 0.1673], ["F", "4e", 0.3433, 0.2219, 0.3203], ["F", "4e", 0.4425, 0.5751, 0.0636], ["F", "4e", 0.4488, 0.2114, 0.664], ["F", "4e", 0.4487, 0.5752, 0.6379]]}}, "values": {"formation_energy_eV_per_atom": -1.855, "energy_above_hull_meV_per_atom": 348, "cohesive_energy_eV_per_atom": 5.28, "band_gap_eV": 4.34, "gap_is_direct": false, "least_direct_gap_eV": 4.43, "density_g_per_cm3": 2.38, "volume_Å3_per_atom": 12.6, "magnetic_order": "none", "dimensions_of_bonding": 3, "is_polar": false, "nearest_neighbours_Å": {"C–F": 1.34, "C–C": 1.37, "B–F": 1.41, "K–F": 2.6}, "neighbours": {"K1": "9 F at 2.66 to 3.05 Å [1 more F at 3.29 Å]", "K2": "11 F at 2.60 to 3.52 Å [1 more F at 3.59 Å]", "B1 and B2": "3 F at 1.41 to 1.42 Å and 1 C at 1.63 Å", "C1, C2, C3 and C5": "1 F at 1.34 to 1.36 Å and 2 C at 1.37 to 1.39 Å", "C4 and C6": "2 C at 1.39 to 1.43 Å (117 to 118° apart) and 1 B at 1.63 Å", "F1 and F2": "1 C at 1.34 to 1.36 Å and 1 K at 2.89 to 2.93 Å", "F3, F5, F7, F8 and F9": "1 B at 1.41 to 1.42 Å and 2 K at 2.60 to 2.95 Å", "F4": "1 C at 1.35 Å and 2 K at 2.84 and 2.95 Å", "F6": "1 B at 1.42 Å and 3 K (1 at 2.74, 1 at 3.05 and 1 at 3.09 Å)", "F10": "1 C at 1.35 Å and 1 K at 3.35 Å"}, "shortest_distances_of_other_pairs_Å": {"K–B": 3.33, "K–C": 3.61}, "lowest_mixture_of_other_formulas": [{"formula": "KBF4", "space_group": "Pnma", "share_of_atoms": 0.6, "formation_energy_eV_per_atom": -3.254, "structure_is_from": "the Materials Project"}, {"formula": "C", "share_of_atoms": 0.275}, {"formula": "CF4", "space_group": "C2/c", "share_of_atoms": 0.125, "formation_energy_eV_per_atom": -2.006, "structure_is_from": "the Materials Project"}], "energy_above_that_mixture_meV_per_atom": 348}, "measured": ["Measured at 173 K: a = 7.046 Å, b = 15.853 Å, c = 10.200 Å and β = 117.52° (Chase et al., Organometallics, 2005; COD 4063256). The relaxed volume is 0.2% smaller. In the measured cell, the relaxed fractional coordinates put every atom within 0.08 Å of its measured place.", "Measured: volume 12.63 Å³/atom (173 K, diffraction)."], "notes_on_the_results": {"notes": ["Its formula gives only the ratio of its atoms. Judged by their distances, some form C6B2F10 groups.", "The formation energy is relative to bcc K, α-rhombohedral B, graphite and F₂ molecules.", "The relaxed crystal is itself among the listed phases, and the Materials Project or the COD lists a sample in its space group.", "No moments survive from a start with parallel spins.", "The band gap is indirect, from the zone-boundary point k = (0.5, 0, 0) to a point near k = (0.02, 0, 0.29). The least direct gap lies at a point near k = (0.12, 0.08, 0.28). Here k is in the reciprocal axes of the conventional cell."]}, "run_times": {"relaxation_and_ground_state": ["The learned potential PET-MAD, first guess at the structure, which DFT may not use (80 atoms): 23 s on 4 vCPUs (AMD EPYC).", "r²SCAN single point, 2 runs (80 atoms): 33 s (12 k-points, spin-polarised) and 42 s (40 k-points) on 16 vCPUs (Intel Xeon).", "r²SCAN relaxation (80 atoms, 12 k-points, 8 steps): 39 s on 16 vCPUs (Intel Xeon).", "r²SCAN single point with band energies, 2 runs (80 atoms, 12 k-points): 56 s (bands at 48 k-points) and 70 s (bands at 43 k-points) on 16 vCPUs (Intel Xeon).", "Together these used 66 vCPU-minutes."]}}